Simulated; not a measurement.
{"formula": "SrCa3N2I2", "space_group": "P3m1", "property": "effective masses", "method": {"name": "r²SCAN without spin–orbit coupling or phonons, as the bare bands' conductivity masses, averaged over each edge's carriers at 300 K", "program": "The DFT code and BoltzTraP2 26.3.1", "known_error": "We have no test on bands as narrow as its holes', whose masses depend strongly on the functional, and whose real carriers often hop as small polarons, while in our tests the electrons' masses of 12 semiconductors were 8% off HSE06's."}, "notes": ["A carrier's mass is the harmonic mean over directions.", "The distance to the next band is the least at one k-point, among the states within 0.1 eV of the edge.", "Spin–orbit coupling on its heavy atoms can change the masses markedly.", "The remaining notes are on the crystal's structure and ground state.", "The gap in r²SCAN is typically 20 to 30% too narrow, by our tests."], "caution": "Some of these results are doubtful; see the notes after them.", "values": {"electron_mass_mₑ": 0.8, "electron_masses_by_direction_mₑ": {"in the ab plane": 0.64, "along c": 1.6}, "electron_density_of_states_mass_mₑ": 1.8, "effective_density_of_conduction_states_at_300_K_per_cm3": 6.1e+19, "conduction_bottom_at": "M", "distance_to_the_next_conduction_band_eV": 0.15, "hole_mass_mₑ": 12, "hole_masses_by_direction_mₑ": {"in the ab plane": 10, "along c": 17}, "hole_density_of_states_mass_mₑ": 12, "effective_density_of_valence_states_at_300_K_per_cm3": 1e+21, "valence_top_at": "K", "distance_to_the_next_valence_band_eV": 0.0}, "structure": {"cell": {"a": 3.855, "c": 14.779}, "sites": [["Sr", "1a", 0, 0, 0], ["Ca", "1a", 0, 0, 0.3405], ["Ca", "1b", "1/3", "2/3", 0.5007], ["Ca", "1b", "1/3", "2/3", 0.8287], ["N", "1c", "2/3", "1/3", 0.4204], ["N", "1c", "2/3", "1/3", 0.9087], ["I", "1a", 0, 0, 0.6645], ["I", "1b", "1/3", "2/3", 0.1767]], "relaxed_in": "r²SCAN", "starting_structure": "a calculated one from the Open Quantum Materials Database"}, "ground_state": {"method": "r²SCAN", "program": "dft", "energy_above_hull_meV_per_atom": 10, "magnetic_order": "none"}, "notes_on_the_results": {"notes": ["HSE06 puts the conduction bottom at Γ, so the electrons' masses may differ from these.", "With spin–orbit coupling the valence top is at Γ, so the holes' masses may differ from these."]}, "run_times": {"this_property": ["r²SCAN single point with band energies, 2 runs (8 atoms, 72 k-points): 19 s (bands at 38 k-points) and 35 s (bands at 145 k-points) on 4 vCPUs (Intel Xeon).", "r²SCAN single point with band energies, 3 runs (8 atoms, 72 k-points): from 18 s (bands at 153 k-points) to 23 s (bands at 320 k-points) on 16 vCPUs (Intel Xeon), summing to 59 s.", "BoltzTraP2, band interpolation and Boltzmann transport (8 atoms, 6 bands, 296 irreducible k-points): 6 s on 4 vCPUs (Intel Xeon).", "Together these used 20 vCPU-minutes."]}}